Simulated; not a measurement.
{"formula": "La5AgPb3", "space_group": "P6_3/mcm", "property": "phonon-limited electrical resistivity", "method": {"name": "An attempt at harmonic phonons and their coupling to each spin's electrons by linear response in PBEsol, without spin–orbit coupling", "program": "dft", "known_error": "It leaves out magnons and disorder of the spins, and in our tests it gave 0.24 to 0.79 times the measured resistivities of seven magnets that are ordered at 300 K, and Fe's current a polarisation of 21%, against 77% measured in a film (arXiv:2412.20531)."}, "notes": ["It's in PBEsol since we don't run r²SCAN's linear response on magnets.", "The remaining notes are on the crystal's structure and ground state.", "r²SCAN can give a metal moments that are too large, or that the real one lacks, and can choose the wrong order."], "structure": {"cell": {"a": 9.856, "c": 6.973}, "sites": [["La", "4d", "1/3", "2/3", 0], ["La", "6g", 0.2739, 0, 0.25], ["Ag", "2b", 0, 0, 0], ["Pb", "6g", 0.6232, 0, 0.25]], "relaxed_in": "r²SCAN", "starting_structure": "a calculated one from the Materials Project"}, "values": {"resistivity_300K_microohm_cm": null}, "ground_state": {"method": "r²SCAN", "program": "dft", "energy_above_hull_meV_per_atom": 19, "magnetic_order": "ferromagnetic"}, "notes_on_the_results": {"notes": ["No value is given. PBEsol loses its moments, so the response would be of another state than the ground state's. Either state may be the real one."]}, "run_times": {"this_property": ["PBEsol single point, 2 runs (18 atoms): 52 s (36 k-points, spin-polarised) and 56 s (200 k-points) on 4 vCPUs (Intel Xeon).", "PBEsol single point (18 atoms, 200 k-points, spin-polarised): 84 s on 16 vCPUs (Intel Xeon).", "PBEsol relaxation (18 atoms, 96 k-points, 6 steps): 13 s on 16 vCPUs (AMD EPYC).", "Together these used 33 vCPU-minutes."]}}